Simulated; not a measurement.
{"formula": "PbCuAsS3", "space_group": "Pmn2_1", "property": "the electronic and static permittivities, Born charges and optical vibrations at Γ", "method": {"name": "the dielectric response, starting from the crystal as relaxed in PBE+D3", "program": "our DFT code", "run_in": "PBE+D3", "as_run": ["Our DFT code calculated the response to a field and the vibrations at Γ by perturbation theory in PBE+D3, for the relaxed crystal."], "by_quantity": ["birefringence: PBE+D3, of the electrons alone, at long wavelengths; in size", "refractive index: PBE+D3, of the electrons alone, at long wavelengths"], "in_general": "Perturbation theory gives the electronic permittivity and, except in most magnets, the Born charges. Where it can't take the ground state's functional, another stands in. Harmonic vibrations give the ions' part. Against measurements, r²SCAN's electronic permittivity was typically 5% off (HSE06's 2%), at worst 31% high or 66% low, and the top frequency 3%. Across 120 crystals, r²SCAN's static permittivity was typically 4% off below 20, and 21% above. Our DFT code gives the electrons' response and force constants. A repeat uses VASP. Our own scripts take slopes where runs give only forces or Berry phases, impose symmetry and sum rules, find the modes, and apply Gonze and Lee's formulas."}, "notes": ["Our DFT code calculated the response to a field and the vibrations at Γ by perturbation theory in PBE+D3, for the relaxed crystal."], "caution": "Some of these results are doubtful; see the notes after them.", "values": {"electronic_permittivity": 10.34, "static_permittivity": 22.5, "refractive_index": 3.216, "birefringence": 0.121, "lowest_optical_vibration_at_Γ_in_cm⁻¹": 38, "highest_vibration_at_Γ_without_the_longitudinal_shift_in_cm⁻¹": 359, "highest_vibration_at_Γ_with_the_longitudinal_shift_in_cm⁻¹": 361}, "structure": {"cell": {"a": 7.625, "b": 7.999, "c": 8.636}, "sites": [["Pb", "2a", 0, 0.0618, 0], ["Pb", "2a", 0, 0.4201, 0.3051], ["Cu", "4b", 0.242, 0.2216, 0.7408], ["As", "2a", 0, 0.0045, 0.4698], ["As", "2a", 0, 0.5636, 0.884], ["S", "2a", 0, 0.2548, 0.5952], ["S", "2a", 0, 0.723, 0.1072], ["S", "4b", 0.2256, 0.0629, 0.3014], ["S", "4b", 0.2304, 0.3935, 0.9561]], "relaxed_in": "PBE+D3", "starting_structure": "a measured one from the Crystallography Open Database"}, "notes_on_the_results": {"notes": ["Electronic permittivity ε∞, with the ions held: 10.13 along a, 10.84 along b and 10.05 along c, with a mean of 10.34. Well below the gap and above the vibrations, the mean gives a refractive index of 3.216, and the birefringence is 0.121. In PBE+D3, whose gaps are usually too narrow, the least direct gap is only 0.78 eV, and spin–orbit coupling is left out, so the index and the figures that follow from it may be far off.", "Born charges in e, as means over directions, with their range over an element's sites: Pb +3.77 to +4.29, Cu +0.36, As +1.85 to +2.13, S −2.42 to −1.64.", "Static permittivity, with the ions free and the cell held: 23.8 along a, 23.7 along b and 19.9 along c, with a mean of 22.5. Of the 12.1 that the ions add to the mean, 2.75 comes from the vibration at 126 cm⁻¹ (kinetic energy 89% S) and 1.46 from that at 63 cm⁻¹ (45% Pb, 21% As, 20% Cu and 13% S). The lowest vibration that adds 0.1 or more is at 40 cm⁻¹ (72% Pb and 11% Cu), and adds 0.16. The polar vibrations' mean frequency, weighted by what each adds and taken over inverse squares, is 81 cm⁻¹.", "Optical vibrations at Γ, without the longitudinal shift, run from 38 to 359 cm⁻¹, and number 69. The lowest one's kinetic energy is 77% Pb and 13% As, and the highest one's 75% S and 24% As. With the field that a long polar wave brings, the highest frequency in any direction is 361 cm⁻¹."], "on_the_method": {"caveats": ["In PBE+D3, whose gaps are usually too narrow, the least direct gap is only 0.78 eV, and spin–orbit coupling is left out, so the index and the figures that follow from it may be far off."]}}, "run_times": {"this_calculation": ["Our DFT code, PBE+D3 DFPT Γ-point phonons, permittivity and Born charges with their ground state (24 atoms, 96 k-points, 384-point k-mesh for the field's response in a reduced basis): 65 min on 16 vCPUs (AMD EPYC)."]}}